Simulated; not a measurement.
{"title": "Co-reactant's ligand exchange, on α-cristobalite SiO₂(101) with 4.9 single silanols per nm²: first AlMe₂Cl monomer binds at O–H and loses Me as CH₄; and in this step NH₃ replaces the grafted group's Cl with NH₂, releasing HCl", "sort": "co-reactant's ligand exchange", "process": "Steps of this sort occur in a co-reactant's half-cycle of atomic layer deposition. These molecules and this surface are one of many combinations that were calculated for comparison, and need not be a working process.", "equation": "O–AlMeCl* + NH₃ → O–AlMe(NH₂)* + HCl", "notation": "A star marks what is bound to the surface. The atoms before a grafted atom count the surface's hydrogens that its ligands have taken, and it may be bonded to more. Me is methyl.", "surface": "α-cristobalite SiO₂(101) with 4.9 single silanols per nm², carrying the product of O–H* + AlMe₂Cl → O–AlMeCl* + CH₄. Its Al atom is bonded to one O and one OH of the face's own", "molecules": ["AlMe₂Cl, chlorodimethylaluminium (DMAC)", "NH₃, ammonia", "HCl, hydrogen chloride"], "series": [{"series": "on α-cristobalite SiO₂(101) with 4.9 single silanols per nm²: first AlMe₂L binds at O–H and loses Me as CH₄; and in this step NH₃ replaces the grafted group's L with NH₂, releasing HL", "what_changes": "the ligand L", "here": "Cl"}, {"series": "on α-cristobalite SiO₂(101) with 4.9 single silanols per nm²: first AlMe₂Cl monomer binds at O–H and loses Me as CH₄; and in this step NH₃ replaces the grafted group's L with NH₂, releasing HL", "what_changes": "which ligand L reacts", "here": "Cl"}, {"series": "on α-cristobalite SiO₂(101) with 4.9 single silanols per nm²: first AlMe₂Cl monomer binds at O–H and loses Me as CH₄; and in this step HY replaces the grafted group's Cl with Y, releasing HCl", "what_changes": "the molecule HY", "here": "NH₃"}], "method": {"slab": "The slab was cut from the bulk crystal, with two sheets of tetrahedra. Its lowest layers are held at the bulk's places, and their cut bonds are capped with H. Its top was annealed with the learned potential PET-MAD-S 1.6, and r²SCAN+rVV10 then chose among several forms. The cell has r²SCAN+rVV10's own lattice constants. For this record DFT relaxed all but the 40 held atoms of the slab's 117 (AlSi₃₂CH₁₈O₆₄Cl), in a periodic cell of 12.86 by 12.86 Å at 99° (1.63 nm²) that is 25 Å high. Any DFT that went into making the slab beforehand, as for its lattice constants, was done in our DFT code, another plane-wave PAW code.", "dft": "Plane-wave PAW DFT in VASP 6.6.1, with a cutoff of 500 eV, the Γ point alone, Gaussian smearing of 0.01 eV and a dipole correction. Each gas is one molecule in a box, at the same cutoff. The PAW datasets are VASP's Al, C_GW_new, Cl_h, H_GW, N_GW_new, O_GW_new and Si, whose projectors are applied in real space on slabs. Structures were converged on r²SCAN+rVV10's own forces, to 0.03 eV/Å unless a doubt says otherwise, by our optimiser, in which a learned potential only chooses the next point. Each energy is then a single point from a fresh start, with its total moment held at a whole number. Where a closed shell on a slab had orbitals that polarise easily, or a narrow gap, a start with opposed moments was tried too, and a triplet if that won, if the gap was narrow or, in r²SCAN+rVV10, if one atom had filled and empty levels close together. A molecule with a small gap was tried at other total moments. Other methods began from r²SCAN+rVV10's moments, and on a slab kept an open shell's total. The lowest state is given, and that search can miss a lower one. The values in HSE06-D3(BJ), rev-vdW-DF2 and RPBE are such single points on r²SCAN+rVV10's structures, and not those methods' own minima or saddles. RPBE has no dispersion term, so can put a state that dispersion binds, as it does a large adsorbed molecule, far too high. Short launches in RPBE start each run, seed its spins, and print the charges of r²SCAN+rVV10's orbitals, which they then hold still. Their energies and forces, of which VASP can warn, aren't used.", "search": "Paths were searched with the potential PET-MAD (PET-MAD-S 1.6, learned from r²SCAN without spin), with D3(BJ) added. From 3 choices of reacting atoms it relaxed 227 poses with the bonds half made, tried to climb from 40 of them to saddles, and drove the bonds from 20 other starts, and found 5 paths, repeats included. The choices were of these sorts: at the grafted Al, with the molecule's hydrogen going straight to the Cl; at the grafted Al, with the molecule's proton passed on by an OH bonded to one Si; at the grafted Al, with the molecule's proton passed on by an OH bonded to one Al and one Si. A second learned potential made 141 further searches for saddles and relaxed 200 poses of the adsorbed gas. 5 of the lowest paths were then tried in DFT. The record gives one that runs downhill from the gas if there is one, and otherwise the lowest, preferring those without side reactions. A lower path, or another reaction altogether, may exist. Any barrier between the gas and the path's start wasn't searched for in DFT.", "clusters": "A value “on a cluster” is the slab's in HSE06-D3(BJ), plus the named method's less HSE06-D3(BJ)'s on CH19AlClNO4Si3, which is cut from each structure around the reacting atoms, with H on its 10 cut bonds. A gas is its own cluster. Those runs are PySCF's, all-electron and scalar-relativistic (X2C), with density fitting and no counterpoise correction. The functionals are in x2c-TZVPPall with added diffuse functions, and the VV10 and rVV10 terms are evaluated on densities that were converged without them. CCSD(T) is on restricted Hartree–Fock orbitals in x2c-TZVPPall, with a frozen core, and without the empty natural orbitals that MP2 and HSE06 hardly fill. MP2 adds those orbitals and the step to x2c-QZVPPall with diffuse functions, without extrapolating. Whatever the cluster leaves out, such as most of a molecule's binding by dispersion, stays the hybrid's. In six other cases, ωB97M-V's values on a cluster lay a mean 0.07 eV (6%) from its values on the whole slab in our DFT code, mostly binding more, and 0.19 eV (25%) for one adsorption.", "zero_point_terms": "They are harmonic, from the vibrations of 16 atoms at and around the reacting bonds, with all the others held. Each is for r²SCAN+rVV10's own states, and needn't suit a method whose value is between others. DFT's are from central differences of 0.03 Å, which soften the turning of an X–H, so that a free H₂'s or HF's reads up to about 200i cm⁻¹. "}, "known_errors": ["This sort of step missed our check against measurements. Against 4 measured apparent activation energies, of silanes with silica's OH and of water with Al–CH₃, with zero-point terms added, r²SCAN+rVV10 was off by 0.27 eV on average (31% of their mean size), and too low in 2. On the same structures the error was 0.26 eV (30%) in HSE06-D3(BJ), 0.28 eV (33%) in rev-vdW-DF2, 0.48 eV (56%) in RPBE. Of 5 differences over 0.3 eV between those cases, r²SCAN+rVV10 had the right sign in 3, and was off by 0.45 eV (55%) on average. One reference was measured in supercritical CO₂, and one is our slope through two measured rates. No barrier of a metal precursor, or on a nitride, was checked. As a rough test of energies, one molecule's ligand exchanges in r²SCAN+rVV10 released this share of a whole cycle's measured heat, which includes the film's condensation: 72% for Al₂O₃. These checks, and any counts of repeated searches, are from calculations in our DFT code, another code. On our DFT code's structures for 81 cases, VASP's barriers and energies differed from that code's by a mean 0.016 eV in r²SCAN+rVV10 (1.4% of their mean size), by 0.009 eV or less in HSE06-D3(BJ) and RPBE (under 1%), and by 0.031 eV in rev-vdW-DF2 (3%). In the 38 quickest of 64 cases that were repeated whole, r²SCAN+rVV10's values differed by a median 0.013 eV (1%). But three of those searches ended with another path or site, and had values up to fourfold, or 1.5 eV, apart.", "In 97 random steps of this kind, searched with one potential, a second search with twice the tries found a path more than 0.1 eV lower, or one with no barrier, in 16, where barriers averaged 0.9 eV. Three slower ones hadn't ended, and neither search can find a mechanism that wasn't among its routes.", "In our DFT code, a finer k-mesh moved barriers and reaction energies by under 0.01 eV on average (under 1%), and by 0.17 eV at most.", "Energies are electronic ones, extrapolated to no smearing, with no zero-point, thermal or entropy terms and no spin–orbit coupling. They hold for this slab and coverage, and the slab's size wasn't varied for this case."], "doubts": ["Some of these results are doubtful; see the notes after them."], "reacting_bonds": {"site_and_mechanism": "at the grafted Al, with the molecule's proton passed on by an OH bonded to one Si", "bonds_to_form": ["Al112–N118", "H119–O106", "H109–Cl117"], "bonds_to_break": ["N118–H119", "O106–H109"], "bonds_free_to_break_or_stay": ["Al112–Cl117"]}, "outcome": "No saddle was found, and the barrier is unknown. A rough scan of the bonds' lengths rose 0.94 eV above both the path's start and the products apart.", "values": [{"quantity": "barrier", "definition": "No saddle was found, in r²SCAN+rVV10. The other methods didn't test that.", "eV": null}, {"quantity": "adsorption energy", "definition": "The energy of the adsorbed complex less that of the reactants apart. It's negative where the gas binds. The value includes a change of the surface's own, in which O105–Al112 parted. Only places near the reacting sites were searched.", "eV": {"r²SCAN+rVV10": -1.27, "CCSD(T) on a cluster": -1.23, "HSE06-D3(BJ)": -1.3, "rev-vdW-DF2": -1.18, "RPBE": -1.01, "ωB97M-V on a cluster": -1.24}, "agreement": "The slab's 3 methods with dispersion agree on the sign, and span 0.12 eV, or 9% of r²SCAN+rVV10's value. RPBE, without dispersion, has the same sign as r²SCAN+rVV10.", "zero_point_term_to_add_eV": {"r²SCAN+rVV10": 0.12}}, {"quantity": "reaction energy, with further reactions", "definition": "The energy of the products apart less that of the reactants apart. It's negative where the step releases energy. The surface after was relaxed from this path's end, and may not be in its lowest form. It isn't that of the equation as written, since other bonds have changed too (in the surface after the step, O100–H119 and H104–N118 formed).", "eV": null, "withheld_because": ["The surface after the step isn't the equation's product, since H119–O106 parted again as it relaxed."]}, {"quantity": "reaction energy to the lowest product found", "definition": "The same equation's energy, to the lowest product of a separate search over sites and conformers, which a learned potential proposed and DFT relaxed. No path to that product was calculated. This case's series take this value. Its route or site, before it relaxed: at the grafted Al, with the molecule's hydrogen going straight to the Cl. In it Al112 is bonded to O98, N118, C113 and O105; N118 is bonded to H120, H121 and Al112.", "eV": {"r²SCAN+rVV10": 0.81, "HSE06-D3(BJ)": 0.83, "rev-vdW-DF2": 0.75, "RPBE": 0.78}, "agreement": "The slab's 3 methods with dispersion agree on the sign, and span 0.08 eV, or 10% of r²SCAN+rVV10's value. RPBE, without dispersion, has the same sign as r²SCAN+rVV10."}], "notes": ["HSE06-D3(BJ)'s exact exchange is on VASP's coarser grid (PRECFOCK = Fast). "], "states": {"about": "All of these are r²SCAN+rVV10's, unless a key names another method. An atom's number is its place in the cell, and a bonded neighbour is any atom within about 1.3 times the sum of the covalent radii, which at a saddle can be a mere contact. Energies count from the surface before the step, with any arriving gas far away. Stiff vibrations are the harmonic ones above 1300 cm⁻¹, of the atoms around the reacting bonds alone. A slab's gap and edges are those of the whole thin slab at its k-points, surface states and underside included, so they aren't the material's own. Where a molecule has no bound empty level, its LUMO is a state of its box. The dipole is the whole cell's, and is positive where its positive end is on top. Bader's charges are from VASP's smooth valence density, in basins that critic2 found, and in tests lay up to 0.23 e from those of our DFT code (about 6% of Si's, and 10% of H's). ", "in_order": [{"state": "the surface before the step", "is": "a minimum", "lengths_Å": {"H109–Cl117": 2.14, "O106–H109": 0.98, "Al112–Cl117": 2.15}, "stiff_vibrations_per_cm": [1439, 1440, 3009, 3088, 3090, 3492, 3503], "bonded_neighbours_Å": {"O106": "H109 0.98, Si82 1.61", "H109": "O106 0.98", "Al112": "O98 1.73, O105 1.95, C113 1.93, Cl117 2.15", "Cl117": "Al112 2.15"}, "bader_charges_e": {"O106": -1.49, "H109": 0.67, "Al112": 2.4, "Cl117": -0.8}, "gap_eV": {"r²SCAN+rVV10": 5.51, "HSE06-D3(BJ)": 6.39}, "band_edges_from_the_vacuum_eV": {"r²SCAN+rVV10": {"highest_filled": -7.32, "lowest_empty": -1.82}, "HSE06-D3(BJ)": {"highest_filled": -7.99, "lowest_empty": -1.6}}, "dipole_e_Å": -0.3}, {"state": "the arriving gas", "is": "a molecule of NH₃", "lengths_Å": {"N118–H119": 1.01}, "stiff_vibrations_per_cm": [1663, 1665, 3449, 3570, 3574], "bonded_neighbours_Å": {"N118": "H120 1.01, H119 1.01, H121 1.01", "H119": "N118 1.01"}, "bader_charges_e": {"N118": -1.23, "H119": 0.41}, "homo_lumo_gap_eV": {"r²SCAN+rVV10": 6.21, "HSE06-D3(BJ)": 6.75}}, {"state": "the adsorbed complex", "is": "a minimum off the path, the lowest that was found with the gas whole, which may lie at another site", "energy_eV": -1.27, "lengths_Å": {"N118–H119": 1.03, "N118–Al112": 1.97, "H119–Al112": 2.49}, "bonded_neighbours_Å": {"Al112": "O98 1.71, C113 1.94, N118 1.97, Cl117 2.20", "N118": "H120 1.02, H119 1.03, H121 1.03, Al112 1.97", "H119": "N118 1.03"}, "bader_charges_e": {"Al112": 2.39, "N118": -1.49, "H119": 0.53, "sum over the atoms from the gas": 0.03}, "gap_eV": {"r²SCAN+rVV10": 5.64, "HSE06-D3(BJ)": 6.44}, "dipole_e_Å": 0.18, "other_bonds_since_the_reactants": "O105–Al112 parted"}, {"state": "the path's start", "is": "a minimum", "energy_eV": -0.78, "lengths_Å": {"Al112–N118": 2.06, "H119–O106": 2.89, "H109–Cl117": 2.09, "N118–H119": 1.02, "O106–H109": 0.98, "Al112–Cl117": 2.2}, "other_bonds_since_the_reactants": "O105–Al112 parted"}, {"state": "the path's end", "is": "no minimum, but the point to which the atoms were dragged", "energy_eV": 0.62, "lengths_Å": {"Al112–N118": 1.89, "H119–O106": 1.03, "H109–Cl117": 1.5, "N118–H119": 1.73, "O106–H109": 1.27, "Al112–Cl117": 2.33}, "other_bonds_since_the_reactants": "O105–Al112 parted"}, {"state": "the surface after the step", "is": "a minimum", "lengths_Å": {"Al112–N118": 2.0, "H119–O106": 3.79, "N118–H119": 3.54}, "bonded_neighbours_Å": {"O106": "Si82 1.59, Al112 1.74", "Al112": "O106 1.74, O98 1.75, C113 1.94, N118 2.00", "N118": "H121 1.02, H120 1.02, H104 1.03, Al112 2.00", "H119": "O100 0.97"}, "bader_charges_e": {"O106": -1.63, "Al112": 2.42, "N118": -1.45, "H119": 0.69}, "gap_eV": {"r²SCAN+rVV10": 5.24, "HSE06-D3(BJ)": 5.97}, "band_edges_from_the_vacuum_eV": {"r²SCAN+rVV10": {"highest_filled": -6.44, "lowest_empty": -1.2}, "HSE06-D3(BJ)": {"highest_filled": -7.13, "lowest_empty": -1.16}}, "dipole_e_Å": 0.46, "other_bonds_since_the_reactants": "O100–H119, H104–N118 and O106–Al112 formed, and O100–H104 and O105–Al112 parted"}, {"state": "the leaving gas", "is": "a molecule of HCl", "lengths_Å": {"H109–Cl117": 1.28}, "stiff_vibrations_per_cm": [2971], "bonded_neighbours_Å": {"H109": "Cl117 1.28", "Cl117": "H109 1.28"}, "bader_charges_e": {"H109": 0.3, "Cl117": -0.29}, "homo_lumo_gap_eV": {"r²SCAN+rVV10": 7.8, "HSE06-D3(BJ)": 8.3}}]}, "structures": {"about": "Positions in Å of the reacting groups and the atoms that hold them, with the vacuum along +z. The slab is periodic in its plane, so two bonded atoms may be printed a cell apart. The minima and saddles are r²SCAN+rVV10's.", "the path's start": "Si82 3.31 2.81 12.76; O98 3.63 -1.39 13.83; O100 -0.19 1.81 13.85; H104 0.75 1.86 14.11; O105 6.62 -1.24 14.09; O106 2.95 2.16 14.21; H109 3.69 1.79 14.73; Al112 4.58 -1.19 15.28; C113 5.29 -2.71 16.27; Cl117 5.24 0.85 15.77; N118 2.82 -0.87 16.31; H119 2.30 -0.13 15.83; H120 2.23 -1.70 16.31; H121 2.95 -0.58 17.27", "the surface after the step": "Si82 3.40 2.60 12.79; O98 3.31 -1.20 13.75; O100 -0.37 1.70 13.86; H104 0.80 0.68 14.96; O105 7.02 -1.13 14.26; O106 3.26 1.76 14.13; Al112 3.31 0.17 14.85; C113 4.42 -0.01 16.43; N118 1.42 0.06 15.50; H119 -0.42 2.66 13.96; H120 1.05 -0.89 15.41; H121 1.34 0.32 16.48"}, "notes_on_the_results": {"doubts": ["By the surface after the step, O100–H119 and H104–N118 formed, and O100–H104 parted too. The equation doesn't show that, and the energies include it."]}, "run_times": ["search for the lowest product with the learned potential PET-MAD and D3(BJ), 2 runs (121 to 122 atoms): 473 to 595 s each on 16 vCPUs (AMD EPYC).", "first guesses at the step's saddles with the learned potential PET-MAD and D3(BJ), 2 runs (121 to 122 atoms): 393 to 527 s each on 16 vCPUs (AMD EPYC).", "relaxations with a learned potential, and not DFT, 3 runs (117 to 121 atoms): 47 to 59 s each on one shared H100.", "checks of the proposed structures with the learned potential PET-MAD and D3(BJ), 3 runs (121 to 122 atoms): 39 to 396 s each on 8 vCPUs (AMD EPYC, Intel Xeon).", "search for the step's paths with the learned potential PET-MAD and D3(BJ) (121 atoms): 6,963 s on 16 vCPUs (AMD EPYC).", "searches for saddles and their ends with a learned potential, and not DFT, 3 runs (121 atoms): 11 to 439 s each on one shared H100.", "single points of a molecule or a capped cluster in HSE06-D3(BJ), ωB97M-V, r²SCAN+rVV10, in a triple-zeta basis, in PySCF, 4 runs (2 to 28 atoms): 7 to 312 s each on 8 vCPUs (AMD EPYC, Intel Xeon).", "CCSD(T) of a molecule or a capped cluster in a triple-zeta basis, with MP2 in a quadruple-zeta one, in PySCF, 2 runs (26 to 28 atoms): 1,960 to 2,806 s each on 16 vCPUs (AMD EPYC).", "CCSD(T) of a molecule or a capped cluster in a triple-zeta basis, with MP2 in a quadruple-zeta one, in PySCF, 2 runs (2 to 4 atoms): 7 s each on 8 vCPUs (AMD EPYC, Intel Xeon).", "single points of a molecule or a capped cluster in HSE06-D3(BJ), ωB97M-V, r²SCAN+rVV10, in a triple-zeta basis, in PySCF (30 atoms): 250 s on 16 vCPUs (AMD EPYC).", "CCSD(T) of a molecule or a capped cluster in a triple-zeta basis, with MP2 in a quadruple-zeta one, in PySCF, in which at least one calculation stopped for want of memory (30 atoms): 101 s on 16 vCPUs (AMD EPYC).", "CCSD(T) of a molecule or a capped cluster in a triple-zeta basis, with MP2 in a quadruple-zeta one, in PySCF (30 atoms): 2,351 s on 32 vCPUs (AMD EPYC)."]}